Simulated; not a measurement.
{"title": "A matched pair for the selective deposition of ZrO₂: Zr(NMe₂)₄, with aniline as the inhibitor, on TiN(100) and on ZrO₂", "precursor": "Zr(NMe₂)₄ [tetrakis(dimethylamido)zirconium]", "inhibitor": "aniline", "co-reactant": "H₂O [water]", "series": ["Selective deposition: Zr(NMe₂)₄ [tetrakis(dimethylamido)zirconium], after each inhibitor, on two surfaces. The first is bare TiN(100), and the second is hydroxylated monoclinic ZrO₂(-111), with 4.5 bridging OH per nm²"], "method": "Plane-wave PAW DFT, on periodic slabs. Learned potentials quenched any glass and proposed the poses and paths, and r²SCAN+rVV10 refined the lowest, so it gives the structures, bond lengths and charges. The other functionals' energies are single points on those structures, with hybrids only where the slab has a gap. A lower pose or path may exist, and only a few sorts of first reaction were searched. On a layer those were up to three sorts at what is left of the surface, and one attack on the inhibitor.", "known_errors": "Such calculations failed our test of whether they predict a measured selectivity. A kinetic rule, which we fixed beforehand, turned their energies into a call of growth on one surface, on the other, or with no selectivity. It was right for 22 of 50 published cases (44%), where always saying “no selectivity” is right for 25. Of the 25 selective cases it got 6 and had 3 backwards, and it called 9 of the other 25 selective. Where all the functionals agreed it was right for 19 of 38. On 24 further cases it got 11, as does that same guess. This tests the slabs, the energies and that rule together, and says nothing of any one energy's accuracy. The simpler comparisons of rates that are given here weren't tested themselves, and neither they nor the methods' agreement should be read as a forecast of whether or where a film grows. Each surface is one small, ideal patch, which is taken to stay as it is. A rate is that of the most reactive site that was found, however scarce, so a face with few such sites can seem as reactive as one with many. Steps, grain boundaries, dirt, later reactions, the precursor's decomposition in the gas and the growth of nuclei are left out, so a ratio of first steps' rates isn't a film's selectivity. This method's transition states missed our check against measurements: r²SCAN+rVV10 put 18 of 19, mostly of small molecules on silicon and metals, lower against the gas than experiments do, and was off by 0.38 eV on average (76% of their mean size, or 3.7 decades in a rate at 250 °C), and rev-vdW-DF2 by 0.30 eV (59%). A second check judged r²SCAN+rVV10's mean errors by pass marks that we fixed beforehand. Its measurements are mostly of small molecules, and its desorptions mostly of weakly bound ones, near 200 K. The 55 free-energy barriers to desorption from metals were 22% off, mostly too high, which passes, but is no better than guessing one value for all (rev-vdW-DF2 was 30% off, mostly too low, and misses). Without Au and Ag r²SCAN+rVV10's error is 32%, which would miss. The 31 on bare oxides and graphite were 18% off, which passes (rev-vdW-DF2 was 29% off, and misses). The 20 prefactors of desorption were 1.5 decades off, mostly too high, which only just passes, but is no better than guessing one value for all. The 16 free-energy barriers to a first reaction on metals were 26% off, mostly too low, which misses (rev-vdW-DF2 was 26% off, mostly too low, and misses). The 14 free-energy barriers to a layer's decomposition on metals were 51% off, mostly too high, which misses, and is no better than guessing one value for all (rev-vdW-DF2 was 50% off, and misses). The worst was four times too high, in a perfect layer that left its fragments no free site, and 3 more layers gave no value. The 10 chances that a precursor reacts at a collision were 4.2 decades off, too high in 8, which misses, and is no better than guessing one value for all (rev-vdW-DF2 was 4.0 decades off, too high in 8, and misses). About half of those references are our estimates from the dose that saturates a face, whereas the calculation is for its best site. The 12 chances that H₂ or CH₄ reacts at a collision with a metal were 1.6 decades off, too high in 12, which passes (rev-vdW-DF2 was 1.0 decades off, too high in 10, and passes). The 43 full layers' densities were 27% off, which misses. On metals the outcome was right for 42 of 43 molecules that react on heating, and 18 of 27 that leave whole, which misses. Another 5 of its slowest cases hadn't ended. No rate was checked for a precursor of Mo, Ru or Hf, on a native oxide, or for any precursor on a layer. ", "definitions": "Energies are electronic ones, in eV, with no zero-point term. A binding energy, a top and a reaction energy count from the surface and the molecule apart, and are negative where they lie lower. A reaction's top is its highest saddle, or what stands in for one, and its products may lie higher still. Its barrier is that top above the whole molecule's bound state, as it's given. No barrier was searched between that state and the gas or a path's start, so the desorption barrier is taken as the binding's size. A reaction's values are those of the site where its path was followed, and its product may lie lower at another. A table of the fastest reaction's rates takes each method's own fastest at each temperature. But on a layer each reaction's way in from the gas was followed too, and gives the top where it's the harder step. A layer's loss counts from the intact layer, with any co-reactant apart. It's that of one of the better-held molecules, so a weaker one may go sooner, and the last ones later. A method that has no value for it is given r²SCAN+rVV10's in the fates. Those and the uptakes are a freshly dosed layer's, before any co-reactant. A star marks what is bound to the surface, and ·H a molecule or ligand that has taken up a hydrogen.", "rates": {"about": "Rates are by transition-state theory, from each named method's energies on r²SCAN+rVV10's structures, with a value for each temperature. The spread is the range of the methods' logarithms. rev-vdW-DF2 and optB88-vdW are close kin, so their agreement shows little. Gases are ideal, with their translation, rigid rotation, symmetry number and spin. Calculated vibrations are r²SCAN+rVV10's harmonic ones, of the whole molecule and of the surface's light atoms that it engages. A small imaginary one counts as real, and any under 50 cm⁻¹ is raised to that. Estimated vibrations come from a rule of ours, which turns a gas's rigid motions into soft vibrations and is fitted to calculated ones, so their prefactors are only typical ones. On 919 calculated states, most of them outside that fit, it misses the free energy's thermal part by 12% on average (about 13-fold in a rate at 280 °C), and by far more with bulky ligands, so it's shifted to match a like calculated state where there is one. For a bulky precursor that is bonded or reacting on an insulator's layer, that shift instead comes from fits of ours to how tightly its structure is held, made on about 4,000 calculated states. With each face left out in turn, they miss those states' thermal part by 5% on average (about threefold in a rate at 250 °C). They're less sure in the most crowded states, and at a top that is no saddle. On a conductor's layer the same fits are used, and are less sure, since they were made on insulators. They're corrected there by half of their mean miss on the clean face, for that precursor or else for others. Every site is taken to cover 0.2 nm², to match the calculated one, to ignore its neighbours and to trap each molecule that strikes it while it's empty. Desorption follows from that by detailed balance. “At once” marks a constant over kT/h, about 10¹³ s⁻¹, where this theory fails and no spread is given. A reaction's rate is how fast an unreacted site is converted for good, if that were its only reaction. A product can fall back until its by-product leaves, or until a further step uses it up, which is assumed to take a second. Only the time that a site spends unreacted is counted, so a rate can exceed that step's. A reaction with no barrier, whose product lies below the bound molecule, is taken straight from the gas, with no wait as that molecule, so its rate is an upper limit. A layer's group that leaves as a molecule counts as lost only once it's in the gas. An H atom that splits off an arriving molecule on a metal is assumed not to return. The rate includes the wait for a molecule, so it can't exceed the collisions, and methods that all reach that limit may still differ on the barrier. Tunnelling, other conformers and a weakly bound molecule's free gliding are left out, so the spread isn't the whole error. These are single steps on an ideal face, and not rates of growth.", "celsius": [150, 250, 350], "pressures_Pa": {"precursor": 10, "inhibitor": 100, "co-reactant": 100}}, "surfaces": {"TiN(100)": {"is": "bare TiN(100)", "work_function_eV": {"r²SCAN+rVV10": 2.79}}, "ZrO₂": {"is": "hydroxylated monoclinic ZrO₂(-111), with 4.5 bridging OH per nm²", "note": "Every OH bridges two Zr, whereas half of those on the like face of HfO₂ are terminal, so the two differ in their sites as well as their cation.", "slab's_band_edges_from_the_vacuum_eV": {"r²SCAN+rVV10": {"highest_filled": -6.52, "lowest_empty": -2.09}, "HSE06-D3(BJ)": {"highest_filled": -7.22, "lowest_empty": -1.67}}}}, "precursor_on_the_clean_surfaces": {"TiN(100)": {"whole_molecule": {"held_by": "1 bond between its Zr and the face's N and 3 bonds between its N and the face's Ti", "shortest_distances_Å": {"its Zr to the face's N": 2.33, "its N to the face's Ti": 2.27}, "its_most_stretched_bond": "Zr–N, by 8%", "bader_charge_of_the_bound_molecule_e": -0.29, "binding_energy_eV": {"r²SCAN+rVV10": -3.19, "rev-vdW-DF2": -2.66, "optB88-vdW": -2.96, "spread": "0.53 eV (17%)"}, "vibrations": "calculated", "desorption": {"log10_prefactor_per_second_at_250_C": 23.9, "log10_rate_constant_per_second": {"r²SCAN+rVV10": [-12.9, -5.8, -1.1], "rev-vdW-DF2": [-6.6, -0.8, 3.2], "optB88-vdW": [-10.1, 0.8]}}}, "fastest_reaction_by_r²SCAN+rVV10_at_250_C": {"equation": "Zr(NMe₂)₄ → C₈H₂₃N₄Zr* + H*, by C–H scission, on the face's metal atoms", "doubts": ["Some of these results are doubtful; see the notes after them."], "sort": "scission of one of its C–H bonds on the face's metal atoms", "lengths_at_its_top_Å": {"C–H, parting": 1.53}, "bader_charge_of_the_gas's_atoms_at_its_end_e": -1.2, "reaction_energy_eV": {"r²SCAN+rVV10": -3.23, "rev-vdW-DF2": -2.49, "optB88-vdW": -2.82, "spread": "0.74 eV (23%)"}, "vibrations": "calculated", "log10_prefactor_per_second_at_250_C": 12.3, "notes_on_the_results": {"doubts": ["By r²SCAN+rVV10 at 250 °C its H could return within a second, so its rate holds only if that H is carried off.", "On its path the molecule comes near its periodic image, so the values include that contact."]}}, "other_reactions": [{"equation": "Zr(NMe₂)₄ → Zr(NMe₂)₃* + NMe₂*", "doubts": ["Some of these results are doubtful; see the notes after them."], "r²SCAN+rVV10": {"reaction_energy_eV": -2.54}, "notes_on_the_results": {"doubts": ["At 250 °C its product mostly falls back.", "On its path the molecule comes near its periodic image, so the values include that contact."]}}, {"equation": "Zr(NMe₂)₄ → C₈H₂₃N₄Zr* + H*, by C–H scission, with the H going to the face's N", "r²SCAN+rVV10": {"reaction_energy_eV": -2.06}, "notes_on_the_results": {"doubts": ["At 250 °C its product mostly falls back."]}}]}, "ZrO₂": {"cell": "1.33 nm², 126 atoms before the gas, 1×1 k-points and 540 eV", "doubts": ["Some of these results are doubtful; see the notes after them."], "whole_molecule": {"held_by": "2 bonds between its Zr and the face's O, 2 bonds between its N and the face's Zr and 1 hydrogen bond between its N and the face's H", "shortest_distances_Å": {"its Zr to the face's O": 2.18, "its N to the face's Zr": 2.41, "its N to the face's H": 1.94}, "its_most_stretched_bond": "Zr–N, by 14%", "bader_charge_of_the_bound_molecule_e": 0.07, "binding_energy_eV": {"r²SCAN+rVV10": -3.07, "rev-vdW-DF2": -2.44, "optB88-vdW": -2.83, "HSE06-D3(BJ)": -3.25, "ωB97M-V": -3.32, "spread": "0.88 eV (29%)"}, "vibrations": "calculated", "desorption": {"log10_prefactor_per_second_at_250_C": 25.5, "log10_rate_constant_per_second": {"r²SCAN+rVV10": [-9.2, -2.6, 1.9], "rev-vdW-DF2": [-1.7, 7.0], "optB88-vdW": [-6.4, -0.2], "HSE06-D3(BJ)": [-11.4, -4.3, 0.5], "ωB97M-V": [-12.2, -5.0, -0.1]}}}, "fastest_reaction_by_r²SCAN+rVV10_at_250_C": {"equation": "O–H* + Zr(NMe₂)₄ → O–Zr(NMe₂)₃* + HNMe₂", "doubts": ["Its top is the highest structure on the lowest way through all that DFT's search calculated, and may be no true saddle.", "Some of these results are doubtful; see the notes after them."], "sort": "exchange of its NMe₂ with the face's O–H", "lengths_at_its_top_Å": {"O–H, parting": 1.18, "H–N, forming": 1.37, "Zr–O, forming": 2.15}, "reaction_energy_with_the_by_product_in_the_gas_eV": {"r²SCAN+rVV10": -3.21, "rev-vdW-DF2": -2.76, "optB88-vdW": -3.01, "HSE06-D3(BJ)": -3.55, "ωB97M-V": -3.41, "spread": "0.79 eV (25%)"}, "vibrations": "calculated", "log10_prefactor_per_second_at_250_C": 13.0, "notes_on_the_results": {"doubts": ["An approximate top stands in for its transition state, so its rate is rough."]}}, "other_reactions": [{"equation": "Zr(NMe₂)₄ → Zr(NMe₂)₃* + NMe₂*, with further changes of bonds", "doubts": ["Some of these results are doubtful; see the notes after them."], "r²SCAN+rVV10": {"reaction_energy_eV": -4.16}, "notes_on_the_results": {"doubts": ["Another proposed path, which might be lower, came to nothing in DFT.", "Bonds other than its own changed too, and the energies include that.", "A path with a saddle 0.12 eV lower was passed over, for its poorer product or its other stages."]}}], "notes_on_the_results": {"doubts": ["The face has rearranged under the bound molecule, in that 1 of its Zr–O bonds parted. The binding includes that, and no barrier to it was searched for."]}}}, "inhibitor_on_the_clean_surfaces": {"TiN(100)": {"whole_molecule": {"held_by": "1 bond between its N and the face's Ti", "shortest_distances_Å": {"its N to the face's Ti": 2.37}, "bader_charge_of_the_bound_molecule_e": -0.05, "binding_energy_eV": {"r²SCAN+rVV10": -1.35, "rev-vdW-DF2": -1.16, "optB88-vdW": -1.31, "spread": "0.19 eV (14%)"}, "vibrations": "calculated", "desorption": {"log10_prefactor_per_second_at_250_C": 17.6, "log10_rate_constant_per_second": {"r²SCAN+rVV10": [2.8, 5.7, 7.6], "rev-vdW-DF2": [5.0, 7.5, 9.1], "optB88-vdW": [3.2, 6.0, 7.9], "spread": [2.2, 1.8, 1.5]}}}, "fastest_reaction_by_r²SCAN+rVV10_at_250_C": {"equation": "aniline → NHPh* + H*, by N–H scission, with the H going to the face's N", "doubts": ["Some of these results are doubtful; see the notes after them."], "sort": "scission of its N–H bond at the face's N", "lengths_at_its_top_Å": {"N–H, parting": 1.37, "H–N, forming": 1.25}, "bader_charge_of_the_gas's_atoms_at_its_end_e": -0.31, "vibrations": "calculated and estimated", "log10_prefactor_per_second_at_250_C": 12.7, "notes_on_the_results": {"doubts": ["By r²SCAN+rVV10 at 250 °C its H could return within a second, so its rate holds only if that H is carried off."]}}, "other_reactions": [{"equation": "aniline → C₆H₆N* + H*, by C–H scission, on the face's metal atoms", "doubts": ["Some of these results are doubtful; see the notes after them."], "notes_on_the_results": {"doubts": ["Its reaction energy is that of a lower form of the product, to which no way was calculated."]}}, {"equation": "aniline → C₆H₆N* + H*, by C–H scission, with the H going to the face's N", "notes_on_the_results": {"doubts": ["At 250 °C its product mostly falls back."]}}]}, "ZrO₂": {"cell": "1.33 nm², 126 atoms before the gas, 1×1 k-points and 540 eV", "doubts": ["Some of these results are doubtful; see the notes after them."], "whole_molecule": {"held_by": "1 bond between its N and the face's Zr and 1 hydrogen bond between its H and the face's O", "shortest_distances_Å": {"its N to the face's Zr": 2.45, "its H to the face's O": 1.93}, "bader_charge_of_the_bound_molecule_e": 0.06, "binding_energy_eV": {"r²SCAN+rVV10": -1.61, "rev-vdW-DF2": -1.47, "optB88-vdW": -1.65, "HSE06-D3(BJ)": -1.82, "ωB97M-V": -1.69, "spread": "0.35 eV (22%)"}, "vibrations": "calculated", "desorption": {"log10_prefactor_per_second_at_250_C": 17.7, "log10_rate_constant_per_second": {"r²SCAN+rVV10": [-0.1, 3.3, 5.6], "rev-vdW-DF2": [1.6, 6.8], "optB88-vdW": [-0.5, 3.0, 5.3], "HSE06-D3(BJ)": [-2.6, 1.3], "ωB97M-V": [-1.1, 2.6, 5.0]}}}, "fastest_reaction_by_r²SCAN+rVV10_at_250_C": {"equation": "OH* + aniline → NHPh* + H₂O", "sort": "condensation of its N–H with the face's O–H group", "lengths_at_its_top_Å": {"N–H, parting": 1.36, "H–O, forming": 1.17, "Zr–N, forming": 2.34}, "reaction_energy_with_the_by_product_in_the_gas_eV": {"r²SCAN+rVV10": 0.06, "rev-vdW-DF2": 0.13, "optB88-vdW": 0.01, "HSE06-D3(BJ)": -0.18, "ωB97M-V": -0.02, "spread": "0.31 eV"}, "vibrations": "calculated", "log10_prefactor_per_second_at_250_C": 12.4}, "other_reactions": [{"equation": "aniline → NHPh* + H*, by N–H scission", "notes_on_the_results": {"doubts": ["At 250 °C its product mostly falls back."]}}], "notes_on_the_results": {"doubts": ["The face has rearranged under the bound molecule, in that 1 of its Zr–O bonds parted. The binding includes that, and no barrier to it was searched for."]}}}, "inhibitor_layers": {"TiN(100)": {"form": "a layer of C₆H₆N from aniline, held by N–Ti bonds (aniline → C₆H₆N* + ½ H₂)", "doubts": ["Some of these results are doubtful; see the notes after them."], "molecules_in_the_cell": 8, "height_Å": 6.5, "bonds_to_the_face": {"N–Ti": {"for_each_molecule": 1.0, "mean_Å": 1.97}}, "share_of_the_face_hidden_from_above": 0.92, "widest_opening_from_above_Å": 0.9, "widest_opening_with_one_missing_Å": 2.0, "energy_of_adding_the_first_eV": {"r²SCAN+rVV10": -1.27, "rev-vdW-DF2": -0.99, "optB88-vdW": -1.19, "spread": "0.28 eV (22%)"}, "loss_by_H₂O": {"equation": "C₆H₆N* + H₂O → aniline + OH*", "note": "In r²SCAN+rVV10 its top is crossed far faster than this, and the rate is set by the escape of what leaves.", "reaction_energy_with_the_by_product_adsorbed_eV": {"r²SCAN+rVV10": -1.43, "rev-vdW-DF2": -1.23, "optB88-vdW": -1.3, "spread": "0.20 eV (14%)"}, "reaction_energy_with_the_by_product_in_the_gas_eV": {"r²SCAN+rVV10": 0.3, "rev-vdW-DF2": 0.34, "optB88-vdW": 0.52, "spread": "0.22 eV (73%)"}, "the_same_with_the_product_settled_to_a_lower_form_which_the_rates_do_not_use_eV": {"r²SCAN+rVV10": 0.02, "rev-vdW-DF2": 0.1, "optB88-vdW": 0.26, "spread": "0.24 eV"}, "vibrations": "calculated"}, "notes_on_the_results": {"doubts": ["The program warned of the cell with 4 molecules (density in vacuum).", "The program warned of the cell with 5 molecules (density in vacuum).", "The program warned of the cell with 6 molecules (density in vacuum).", "The program warned of the cell with 7 molecules (density in vacuum).", "The program warned of the cell with 8 molecules (density in vacuum).", "The program warned of the cell with 9 molecules (density in vacuum).", "The program warned of the layer with a hole (density in vacuum)."]}}, "ZrO₂": {"form": "a layer of C₆H₆N from aniline, held by N–Zr bonds, in place of some of the face's OH (aniline + OH* → C₆H₆N* + H₂O)", "molecules_in_the_cell": 3, "molecules_per_nm2": 2.3, "height_Å": 3.4, "bonds_to_the_face": {"N–Zr": {"for_each_molecule": 1.0, "mean_Å": 2.18}, "C–Zr": {"for_each_molecule": 0.3, "mean_Å": 2.8}}, "share_of_the_face_hidden_from_above": 0.75, "widest_opening_from_above_Å": 3.0, "widest_opening_with_one_missing_Å": 6.3, "face's_protons_left_in_the_cell": {"O–H": 3}, "energy_of_adding_the_first_eV": {"r²SCAN+rVV10": 0.06, "rev-vdW-DF2": 0.13, "optB88-vdW": 0.01, "HSE06-D3(BJ)": -0.19, "ωB97M-V": -0.02, "spread": "0.32 eV"}, "loss_by_heat": {"equation": "C₆H₆N* + H* → aniline", "note": "In r²SCAN+rVV10 its top is crossed far faster than this, and the rate is set by the escape of what leaves.", "reaction_energy_with_the_by_product_adsorbed_eV": {"r²SCAN+rVV10": -0.1, "rev-vdW-DF2": -0.18, "optB88-vdW": -0.2, "HSE06-D3(BJ)": -0.12, "ωB97M-V": -0.1, "spread": "0.10 eV (100%)"}, "reaction_energy_with_the_by_product_in_the_gas_eV": {"r²SCAN+rVV10": 1.62, "rev-vdW-DF2": 1.35, "optB88-vdW": 1.58, "HSE06-D3(BJ)": 1.8, "ωB97M-V": 1.77, "spread": "0.45 eV (28%)"}, "vibrations": "calculated", "log10_rate_per_molecule_per_second": {"r²SCAN+rVV10": [-1.3, 2.4, 4.8], "rev-vdW-DF2": [1.2, 6.6], "optB88-vdW": [-1.7, 2.1, 4.6], "HSE06-D3(BJ)": [0.6, 3.3], "ωB97M-V": [-3.0, 1.0]}}, "loss_by_H₂O": {"equation": "C₆H₆N* + H₂O → aniline + OH*", "doubts": ["Some of these results are doubtful; see the notes after them."], "reaction_energy_with_the_by_product_in_the_gas_eV": {"r²SCAN+rVV10": 0.1, "rev-vdW-DF2": 0.03, "optB88-vdW": 0.19, "HSE06-D3(BJ)": 0.35, "ωB97M-V": 0.19, "spread": "0.32 eV (320%)"}, "vibrations": "calculated", "notes_on_the_results": {"doubts": ["Its path passes through a minimum at -1.50 eV in r²SCAN+rVV10, and its rate includes the wait there, with another state's vibrations standing in for that minimum's."]}}}}, "precursor_on_a_full_layer": {"TiN(100)": {"cell": "1.78 nm², with 264 atoms in the slab and its layer, 2×2 k-points and a cutoff of 510 eV", "not_searched": ["The clean face's reaction Zr(NMe₂)₄ → C₈H₂₃N₄Zr* + H*, by C–H scission, with the H going to the face's N wasn't searched here.", "The clean face's reaction Zr(NMe₂)₄ → Zr(NMe₂)₃* + NMe₂* wasn't searched here."], "whole_molecule": {"held_by": "no bond or hydrogen bond, going by distances", "shortest_distances_Å": {"its Zr to an inhibitor's H": 3.18}, "height_of_its_Zr_above_the_undisturbed_layer's_highest_heavy_atom_Å": 3.8, "bader_charge_of_the_bound_molecule_e": 0.01, "binding_energy_eV": {"r²SCAN+rVV10": -0.69, "rev-vdW-DF2": -0.58, "optB88-vdW": -0.86, "spread": "0.28 eV (41%)"}, "vibrations": "estimated", "desorption": {"log10_rate_constant_per_second": {"r²SCAN+rVV10": [12.1, "at once", "at once"], "rev-vdW-DF2": ["at once", "at once", "at once"], "optB88-vdW": [10.0, 11.7, 12.9]}}}, "fastest_reaction_by_r²SCAN+rVV10_at_250_C": {"equation": "Zr(NMe₂)₄ → C₈H₂₃N₄Zr* + H*, by C–H scission, on the face's metal atoms", "doubts": ["Its way in between the inhibitors wasn't followed all the way from the gas, and may have a higher point.", "Some of these results are doubtful; see the notes after them."], "sort": "scission of one of its C–H bonds on the face's metal atoms", "lengths_at_its_top_Å": {"C–H, parting": 1.86}, "vibrations": "estimated", "log10_prefactor_per_second_at_250_C": 9.8, "notes_on_the_results": {"doubts": ["By r²SCAN+rVV10 at 250 °C its H could return within a second, so its rate holds only if that H is carried off.", "Its saddle wasn't followed down to the reactants and the products."]}}}}, "precursor_on_a_layer_with_one_molecule_missing": {"TiN(100)": {"cell": "1.78 nm², with 251 atoms in the slab and its layer, 2×2 k-points and a cutoff of 510 eV", "not_searched": ["The clean face's reaction Zr(NMe₂)₄ → C₈H₂₃N₄Zr* + H*, by C–H scission, with the H going to the face's N wasn't searched here.", "The clean face's reaction Zr(NMe₂)₄ → Zr(NMe₂)₃* + NMe₂* wasn't searched here.", "The products of scission of one of its C–H bonds on the face's metal atoms didn't keep their bonds as DFT relaxed them."], "whole_molecule": {"held_by": "no bond or hydrogen bond, going by distances", "shortest_distances_Å": {"its H to an inhibitor's H": 2.19}, "height_of_its_Zr_above_the_undisturbed_layer's_highest_heavy_atom_Å": 2.4, "bader_charge_of_the_bound_molecule_e": 0.01, "binding_energy_eV": {"r²SCAN+rVV10": -0.77, "rev-vdW-DF2": -0.66, "optB88-vdW": -0.99, "spread": "0.33 eV (43%)"}, "vibrations": "estimated", "desorption": {"log10_prefactor_per_second_at_250_C": 19.0, "log10_rate_constant_per_second": {"r²SCAN+rVV10": [11.1, 12.7, "at once"], "rev-vdW-DF2": [12.5, "at once", "at once"], "optB88-vdW": [8.5, 10.5, 11.9], "spread": [4.0, null, null]}}}, "fastest_reaction_by_r²SCAN+rVV10_at_250_C": {"equation": "[C₆H₆N]* + Zr(NMe₂)₄ → NMe₂* + [C₆H₆N]Zr(NMe₂)₃*, where the inhibitor's group is in square brackets", "doubts": ["Some of these results are doubtful; see the notes after them."], "sort": "an attack at the N that anchors the inhibitor, with a ligand going to the face's Ti", "lengths_at_its_top_Å": {"Zr–N, parting": 2.36, "Zr–N, forming": 3.13, "N–Ti, forming": 3.03}, "reaction_energy_eV": {"r²SCAN+rVV10": -0.05, "rev-vdW-DF2": 0.24, "optB88-vdW": -0.22, "spread": "0.46 eV"}, "vibrations": "estimated", "log10_prefactor_per_second_at_250_C": 8.5, "notes_on_the_results": {"doubts": ["By r²SCAN+rVV10 at 250 °C its product mostly falls back, so its rate rests on the assumed further step, and would be higher if that is quicker.", "Its saddle wasn't followed down to the reactants and the products.", "Its product is a neutral ZrC₁₂H₂₄N₄ with no bond to the face or the layer, which could desorb. That wasn't calculated, so its rate isn't that of anything's staying, and leaves out any escape before that product falls back.", "Other bonds changed too, or an inhibitor was pushed up, and the energies include that."]}}}, "ZrO₂": {"note": "These take the layer as given, though r²SCAN+rVV10 doesn't show it to stay at 250 or 350 °C.", "cell": "1.33 nm², with 148 atoms in the slab and its layer, 1×1 k-points and a cutoff of 540 eV", "whole_molecule": {"held_by": "bonding of its N to the face's Zr, bonding of its Zr to the face's O and bonding of its Zr to an inhibitor's N", "shortest_distances_Å": {"its Zr to the face's O": 2.41, "its N to the face's Zr": 2.36}, "height_of_its_Zr_above_the_undisturbed_layer's_highest_heavy_atom_Å": -1.1, "bader_charge_of_the_bound_molecule_e": 0.1, "binding_energy_eV": {"r²SCAN+rVV10": -2.15, "rev-vdW-DF2": -1.59, "optB88-vdW": -2.07, "HSE06-D3(BJ)": -2.31, "ωB97M-V": -2.46, "spread": "0.87 eV (40%)"}, "vibrations": "estimated", "desorption": {"log10_prefactor_per_second_at_250_C": 26.0, "log10_rate_constant_per_second": {"r²SCAN+rVV10": [2.2, 6.7, 9.8], "rev-vdW-DF2": [8.8, 12.1, "at once"], "optB88-vdW": [7.5, 10.4], "HSE06-D3(BJ)": [0.2, 8.5], "ωB97M-V": [-1.6, 3.7, 7.3]}}}, "fastest_reaction_by_r²SCAN+rVV10_at_250_C": {"equation": "O–H* + Zr(NMe₂)₄ → O–Zr(NMe₂)₃* + HNMe₂", "doubts": ["Some of these results are doubtful; see the notes after them."], "sort": "exchange of its NMe₂ with the face's O–H", "lengths_at_its_top_Å": {"O–H, parting": 1.22, "H–N, forming": 1.27, "Zr–O, forming": 2.29}, "reaction_energy_with_the_by_product_in_the_gas_eV": {"r²SCAN+rVV10": -2.34, "rev-vdW-DF2": -1.96, "optB88-vdW": -2.31, "HSE06-D3(BJ)": -2.57, "ωB97M-V": -2.57, "spread": "0.61 eV (26%)"}, "vibrations": "estimated", "notes_on_the_results": {"doubts": ["Other bonds changed too, or an inhibitor was pushed up, and the energies include that."]}}, "other_reactions": [{"equation": "Zr(NMe₂)₄ → Zr(NMe₂)₃* + NMe₂*, where the product has changes beyond this equation (1 N–H bond formed with the surface's H)", "doubts": ["Some of these results are doubtful; see the notes after them."], "r²SCAN+rVV10": {"reaction_energy_eV": -2.53}, "notes_on_the_results": {"doubts": ["Other bonds changed too, or an inhibitor was pushed up, and the energies include that."]}}, {"equation": "[C₆H₅N]H* + Zr(NMe₂)₄ → [C₆H₅N]Zr(NMe₂)₃* + HNMe₂, where the inhibitor's group is in square brackets", "r²SCAN+rVV10": {"reaction_energy_with_the_by_product_in_the_gas_eV": -2.51}}, {"equation": "Zr(NMe₂)₄ → its products* (Zr–N parted)", "doubts": ["Some of these results are doubtful; see the notes after them."], "r²SCAN+rVV10": {"reaction_energy_eV": -2.28}, "notes_on_the_results": {"doubts": ["No barrier was found.", "At 250 °C its product mostly falls back.", "That nothing hinders its way from the gas is the learned potential's finding alone.", "Other bonds changed too, or an inhibitor was pushed up, and the energies include that."]}}]}}, "comparison": {"about": "These are calculated steps on ideal slabs, and no forecast of whether or where a film grows, even where the methods agree. A rule that we built on such steps called 22 of 50 published cases of selective deposition rightly (44%), where always saying “no selectivity” gets 25. What follows comes from the same states as the rates above. The precursor's uptake is how often an empty site gains it for at least a second. Where the bound molecule stays that long, every collision is assumed to count, less any that a calculated saddle before that state turns back. Otherwise it's the collisions times the chance of its likeliest reaction that leaves its central atom there. It has a range where a product can fall back or carry that atom off, or where the whole molecule, if it ignored its neighbours, would fill most sites but leaves within a second, as the further step that uses that state up takes a second or no time. Where r²SCAN+rVV10 has a by-product leave within that second, its calculated exit is the further step, and gives no range. By our own criterion the inhibitor stays where a lone molecule takes the layer's form within 100 s at 100 Pa, and then can't return to the gas within a second. A form that loses an H to a metal, or an acidic one to a bare metallic nitride's N or a metal's adsorbed O (whose hop to the metal is assumed), stays instead unless it's over 0.2 eV uphill in free energy, with that H adsorbed or gone as H₂ at 0.1 Pa, and always where we lack the H's energy. The layer is then taken to be complete, unless heat removes one of its molecules, or takes one over the top of a scission on a metal (other than a β hydrogen's), within a second, which may only thin it, and the precursor then has no rate. Nor has it where a form that wouldn't last crosses such a top, or loses one of two fragments other than H, sooner than it returns to the gas. Otherwise, where no form stays the surface is taken to be clean, though a few molecules may still break there, and where only another form does, whose layer wasn't calculated, the precursor has no rate. A layer is full by our own cut-off on what a further molecule gains, and a missing molecule's site is as it was before the inhibitor came. Further bonds, cross-links and reactions of a molecule's leftover ligands are left out, and only a few sorts of loss were searched. A form that has given off a by-product is assumed not to return, though on a hydroxylated oxide it might, by taking a neighbouring OH's proton.", "the_inhibitor's_fate": {"TiN(100)": {"note": "These leave out its decomposition, which has no calculated rate.", "r²SCAN+rVV10": ["stays unless it decomposes", "stays unless it decomposes", "stays unless it decomposes"], "rev-vdW-DF2": ["stays unless it decomposes", "stays unless it decomposes", "stays unless it decomposes"], "optB88-vdW": ["stays unless it decomposes", "stays unless it decomposes", "stays unless it decomposes"]}, "ZrO₂": {"rev-vdW-DF2": ["thins or decomposes", "thins or decomposes", "thins or decomposes"], "optB88-vdW": ["stays but takes a proton back", "thins or decomposes", "thins or decomposes"], "HSE06-D3(BJ)": ["stays but takes a proton back", "thins or decomposes", "thins or decomposes"], "ωB97M-V": ["stays but takes a proton back", "thins or decomposes", "thins or decomposes"]}}, "log10_of_the_precursor's_uptake_on_TiN(100)_over_that_on_ZrO₂": {"without the inhibitor": {"r²SCAN+rVV10": [0.0, 0.0, 0.0], "rev-vdW-DF2": [0.0, 0.0, 0.0], "optB88-vdW": [0.0, 0.0, 0.0], "spread": [0.0, 0.0, 0.0]}}, "at_250_C": {"without the inhibitor": "By r²SCAN+rVV10, on TiN(100) the precursor binds by 3.2 eV and stays, and is assumed to be taken up at every collision, which is an upper limit, as any barrier on its way in is left out. On ZrO₂ the precursor binds by 3.1 eV and stays, and is assumed to be taken up at every collision, which is an upper limit, as any barrier on its way in is left out. On ZrO₂ the face has to rearrange to reach its bound state. Its calculated uptake is within tenfold on the two by all 3 methods. It's over 1 s⁻¹ on both by all 3 methods."}}, "run_times": {"about": "Measured hours of all the calculations that this pair draws on, most of which other records share. A card is a GPU.", "programs": ["dft", "dft", "PET-MAD-S 1.6.0", "dft-python", "simple-dftd3 1.7"], "r²SCAN+rVV10": {"core_hours": 1823.52}, "rev-vdW-DF2": {"core_hours": 183.04}, "optB88-vdW": {"core_hours": 197.34}, "HSE06-D3(BJ)": {"core_hours": 160.21, "card_hours": 0.15}, "ωB97M-V": {"core_hours": 350.22, "card_hours": 0.33}, "searches, and other runs": {"core_hours": 1370.93, "card_hours": 0.38}}}